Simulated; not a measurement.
{"material": "amorphous Al₆₉Zr₁₆Ti₁₀Hf₅ oxide", "nominal_atomic_percent": {"Al": 25.99, "Hf": 1.88, "O": 62.34, "Ti": 3.77, "Zr": 6.03}, "how_its_cells_were_made": "The learned potential PET-MAD-S 1.6 cooled 6 melts of about 100 atoms (starting temperature 3100 to 3300 K) at 67 to 73 K/ps, with its pressure corrected to DFT's, to 45% of their starting temperature, and then to 300 K in a few ps. VASP, in r²SCAN+rVV10 without spin, then relaxed each glass's atoms and volume at 0 K. Springs kept the hot anions from pairing. So fast a quench leaves more disorder than a real glass has, and the composition may really crystallise or unmix.", "cells": 6, "density": {"method": "The volume that VASP's r²SCAN+rVV10 gave after the learned potential's quench.", "known_error": "It was 4% from the measured density (root mean square) in 45 oxide glasses and dense films.", "g_per_cm3": 4.13}, "thermal_conductivity": {"method": "Calculated by the harmonic theory of Allen and Feldman, in r²SCAN+rVV10 without spin, by our plane-wave PAW DFT code. That relaxed each cell's atoms again at its volume, to 0.003 eV/Å, and found its force constants by perturbation theory, at 500 eV and Γ. They were interpolated to 4×4×4 wavevectors, with the long-ranged forces of the Born charges. A mode's diffusivity sums its couplings to the others by the heat flux, and we gave that sum's delta function a Gaussian's standard deviation of 1.4 to 1.5 meV, which is four spacings of the lower half of the modes. The modes have Bose–Einstein statistics, and the structure is frozen at every temperature. Anharmonicity, the long free paths of sound waves, any electrons' heat and a film's interfaces are left out.", "known_error": "It usually reads low, and it failed its check on films. For about 55 bulk oxide glasses at room temperature, it gave a median 0.8 of the measured value, and 0.65 to 1.1 for eight in ten. About a quarter of those were measured as diffusivities, which we multiplied by our own heat capacities. For 19 oxide and nitride films the median was 0.8 too, but that range was 0.5 to 1.6, and it predicted the changes between one laboratory's films no better than assuming none. In–Zn and In–Ga–Zn oxides read 0.45 to 0.75, and no oxide of Hf or Zr could be checked. Other temperatures are nearly unchecked, and the cold values can be much lower still, as Si₃N₄'s was at 100 K.", "numerical_tests": "In tests on three to fourteen oxide cells each, other k-points, a higher cutoff or HSE06 moved the value at 300 K by under 2%. Twice the atoms moved Al₂O₃'s by 2%, and SiO₂'s by −1 ± 8%. VASP's force constants, with our own sum, agreed within 3% in two cells.", "cautions": ["Some of these results are doubtful; see the notes after them."], "at_300_k_w_per_m_k": 1.22, "its_standard_error_over_the_cells": 0.02, "by_cell_at_300_k_w_per_m_k": {"1": 1.19, "2": 1.25, "3": 1.26, "4": 1.14, "5": 1.23, "6": 1.24}, "thermal_diffusivity_at_300_k_mm2_per_s": 0.481, "by_temperature_w_per_m_k": {"100 K": 0.472, "150 K": 0.739, "200 K": 0.947, "250 K": 1.1, "300 K": 1.22, "400 K": 1.36, "500 K": 1.45, "600 K": 1.5}, "notes_on_the_results": {"cautions": ["In cell 1, some interpolated modes away from Γ are imaginary, and are left out."]}}, "minimum_thermal_conductivity": {"method": "Cahill and Pohl's formula, for comparison, with the speeds of sound from Voigt's averages of VASP's r²SCAN+rVV10 elastic constants. For those a learned potential proposed how the ions follow a strain.", "known_error": "For about 75 oxides and nitrides, the value at 300 K was a median 1.0 times the measured one, and 0.7 to 1.6 for eight in ten. Such cells' Young's moduli average about a fifth under the measured ones, so the speeds are probably a tenth low.", "longitudinal_and_transverse_speeds_km_per_s": [7.11, 3.84], "at_300_k_w_per_m_k": 1.3, "at_high_temperature_w_per_m_k": 1.7}, "thermodynamics": {"method": "Our harmonic sums over the same r²SCAN+rVV10 modes of our DFT code, at constant volume.", "known_error": "They weren't checked against measurements. They leave out anharmonicity, expansion, the glass transition and the configurational entropy.", "heat_capacity_j_per_g_k": {"100 K": 0.19, "150 K": 0.327, "200 K": 0.445, "250 K": 0.54, "300 K": 0.613, "400 K": 0.711, "500 K": 0.77, "600 K": 0.806}, "vibrational_entropy_at_300_k_j_per_k_and_mole_of_atoms": 14.7, "zero_point_energy_mev_per_atom": 84.2}, "vibrations": {"method": "Our sums over the same harmonic r²SCAN+rVV10 modes and Allen–Feldman diffusivities of our DFT code, with the cells pooled. A participation ratio is 1 where all atoms share a mode's energy equally.", "known_error": "They weren't checked against measurements. In four cells of various glasses, VASP's wavenumbers agreed within about 5 cm⁻¹ (root mean square). So small a cell describes the lowest band poorly, and overstates a localised mode's participation ratio.", "columns": ["per cent of the modes", "their mean diffusivity in mm²/s", "per cent of the conductivity at 300 K", "their mean participation ratio at Γ", "per cent of the infrared intensity at Γ, by the Born charges of every cell"], "by_wavenumber_per_cm": {"0 to 100": [3.4, 0.961, 10.0, 0.18, 0.5], "100 to 200": [12.1, 0.575, 20.5, 0.36, 2.8], "200 to 300": [15.5, 0.523, 22.1, 0.46, 7.2], "300 to 400": [14.8, 0.478, 17.4, 0.47, 13.7], "400 to 500": [13.6, 0.429, 12.4, 0.45, 18.6], "500 to 600": [12.6, 0.379, 8.5, 0.4, 18.6], "600 to 700": [10.0, 0.307, 4.5, 0.35, 16.9], "700 to 800": [8.5, 0.271, 2.7, 0.26, 10.8], "800 to 900": [7.0, 0.258, 1.6, 0.2, 8.3], "900 to 1000": [2.3, 0.234, 0.4, 0.08, 2.3], "1000 to 1100": [0.2, 0.107, 0.0, 0.03, 0.2]}}, "dielectric_response": {"method": "Perturbation theory in r²SCAN+rVV10 by our DFT code, on a shifted 2×2×2 mesh, with the ions' part from the harmonic modes at Γ. One soft mode can dominate that part in a cell, so these are medians over every cell.", "known_error": "These weren't themselves checked against measurements. In 356 oxide cells both constants were a median 2% above those of a method in VASP, whose static constant erred by about 25% against measured oxides. That one was 1.6 to 1.8 times too high for five of nine films with much La or Zr, and only 0.4 to 0.6 of the four highest measured constants, those of Nb₂O₅, SrTa₂O₆, LaLuO₃ and a bismuth borate.", "electronic_dielectric_constant": 3.53, "static_dielectric_constant": 13.2, "mean_born_charges_e": {"Al": 2.95, "Hf": 4.68, "O": -2.09, "Ti": 4.32, "Zr": 4.74}}, "run_times": ["r²SCAN+rVV10 relaxation, perturbation theory with a field and Allen–Feldman sums in our DFT code, 6 runs (98 to 101 atoms): 360 to 492 s each on 16 vCPUs (AMD EPYC)."]}